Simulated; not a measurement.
{"formula": "Sm(BH4)3", "space_group": "Fm-3c", "property": "band gap", "method": {"name": "HSE06, without phonons or spin–orbit coupling", "program": "our DFT code", "known_error": "In our tests on crystals other than halides to which it gave 4 to 6 eV, HSE06 missed 14 measured band gaps by 0.4 eV on average, nearly always too narrow, and 28 edges of absorption by as much, either way."}, "notes": ["Real 4f levels can lie within the gap, and absorb light below it.", "The remaining notes are on the crystal's structure and ground state.", "Sm is calculated as trivalent, with its 4f electrons held in the core, so their moment and levels are left out. Its PAW file is pslibrary's, regenerated with an added f projector that was set by agreement with VASP.", "Sm's empty 4f level may really lie below the conduction band, and narrow the gap."], "structure": {"cell": {"a": 11.236}, "sites": [["Sm", "8b", 0, 0, 0], ["B", "24c", 0.25, 0, 0], ["H", "96i", 0, 0.0909, 0.1899]], "relaxed_in": "r²SCAN", "starting_structure": "a calculated one from the Alexandria database"}, "values": {"band_gap_eV": 5.82, "gap_type": "direct", "valence_top_at": "Γ", "conduction_bottom_at": "Γ", "least_direct_gap_eV": 5.82}, "ground_state": {"method": "r²SCAN", "program": "our DFT code", "energy_above_hull_meV_per_atom": 0, "band_gap_eV": 5.02, "magnetic_order_without_4f_moments": "none"}, "run_times": {"this_property": ["Our DFT code, HSE06 single point with band energies (32 atoms, 16 k-points, bands at 2 k-points): 31 s on 16 vCPUs (Intel Xeon)."]}}